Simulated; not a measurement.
{"formula": "NaAcW2O8", "space_group": "I-4", "property": "effective masses", "method": {"name": "r²SCAN without spin–orbit coupling or phonons, as the bare bands' conductivity masses, averaged over each edge's carriers at 300 K", "program": "The DFT code and BoltzTraP2 26.3.1"}, "notes": ["A carrier's mass is the harmonic mean over directions.", "The distance to the next band is the least at one k-point, among the states within 0.1 eV of the edge.", "Spin–orbit coupling on its heavy atoms can change the masses markedly.", "Values are capped at 50 mₑ. A heavier mass is only rough, and the interpolation's noise can make it far too light.", "Coordinates of k are in the reciprocal axes of the conventional cell.", "The remaining notes are on the crystal's structure and ground state.", "In a wide-gap oxide of Ti, V, Nb, Ta, Mo or W, the gap in r²SCAN is typically 0 to 15% below the measured edge of absorption, by our tests."], "caution": "Some of these results are doubtful; see the notes after them.", "structure": {"cell": {"a": 5.454, "c": 11.811}, "sites": [["Na", "2a", 0, 0, 0], ["Ac", "2c", 0, 0.5, 0.25], ["W", "2b", 0, 0, 0.5], ["W", "2d", 0, 0.5, 0.75], ["O", "8g", 0.1426, 0.2299, 0.4151], ["O", "8g", 0.1406, 0.7362, 0.8324]], "relaxed_in": "r²SCAN", "starting_structure": "a calculated one from the Alexandria database"}, "values": {"electron_mass_mₑ": 2.5, "electron_masses_by_direction_mₑ": {"in the ab plane": 1.7, "along c": "over 50"}, "electron_density_of_states_mass_mₑ": 3.5, "effective_density_of_conduction_states_at_300_K_per_cm3": 1.6e+20, "conduction_bottom_at": "zone-boundary point k = (0, 0, 1)", "distance_to_the_next_conduction_band_eV": 0.16, "hole_mass_mₑ": 3.9, "hole_masses_by_direction_mₑ": {"in the ab plane": 2.9, "along c": 14}, "hole_density_of_states_mass_mₑ": 8.7, "effective_density_of_valence_states_at_300_K_per_cm3": 6.4e+20, "valence_top_at": "Γ", "distance_to_the_next_valence_band_eV": 0.0}, "ground_state": {"method": "r²SCAN", "program": "dft", "energy_above_hull_meV_per_atom": 0, "magnetic_order": "none"}, "notes_on_the_results": {"notes": ["Electrons, whose edge lies at the zone-boundary point k = (0, 0, 1): 1.72 mₑ in the ab plane and 71 along c, with a harmonic mean of 2.55. Their density-of-states mass, with all bands and valleys, is 3.49 mₑ. At the edge's own wavevector, the next band lies 0.19 eV higher. Among the states within 0.1 eV of the edge, that vertical distance falls to about 0.16 eV.", "Two bands meet at the valence top, to within 5 meV."], "on_the_method": {"known_error": "We have no test on bands as narrow as its holes', whose masses depend strongly on the functional, and whose real carriers often hop as small polarons, while in our tests the electrons' masses of 12 semiconductors were 8% off HSE06's."}}, "run_times": {"this_property": ["r²SCAN single point with band energies, 2 runs (12 atoms, 75 k-points): 7 s (bands at 1 k-point) and 36 s (bands at 49 k-points) on 4 vCPUs.", "r²SCAN single point with band energies, 4 runs (12 atoms, 75 k-points): from 21 s (bands at 258 k-points) to 40 s (bands at 320 k-points) on 16 vCPUs (Intel Xeon), summing to 2.2 min.", "BoltzTraP2, band interpolation and Boltzmann transport (12 atoms, 9 bands, 557 irreducible k-points): 11 s on 4 vCPUs (Intel Xeon).", "Together these used 38 vCPU-minutes."]}}